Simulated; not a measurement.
{"formula": "Ti5MoPt2", "space_group": "I4/mmm", "property": "magnetic moments under pressure", "method": {"name": "r²SCAN, from cells of slightly less and more volume with the shape and atoms relaxed, at 0 K", "program": "dft", "known_error": "In our tests of r²SCAN on three strongly magnetic metals, the net moment's fall with pressure was within 12% of the measured one in two of them, but three times too small in YFe₂, and in 29 crystals whose d ln m/d ln V was 1 or more, another meta-GGA found no magnetic order in half, and typically differed by a factor of two in the rest."}, "notes": ["The values leave out spin–orbit coupling.", "The remaining notes are on the crystal's structure and ground state.", "r²SCAN can give a metal moments that are too large, or that the real one lacks, and can choose the wrong order."], "caution": "The crystal's structure or ground state is in some doubt; see the notes after the results.", "values": {"log_moment_slope_with_log_volume": 2.3, "hydrostatic_bulk_modulus_GPa": 171}, "structure": {"cell": {"a": 4.515, "c": 12.471}, "sites": [["Ti", "2a", 0, 0, 0], ["Ti", "8g", 0, 0.5, 0.1244], ["Mo", "2b", 0, 0, 0.5], ["Pt", "4e", 0, 0, 0.2459]], "relaxed_in": "r²SCAN", "starting_structure": "a calculated one from the Alexandria database"}, "ground_state": {"method": "r²SCAN", "program": "dft", "energy_above_hull_meV_per_atom": 98, "magnetic_order": "antiferromagnetic"}, "notes_on_the_results": {"notes": ["With 2% less and more volume (steps of 0.02 in ln V), and the shape and atoms relaxed, in the same magnetic order, the pressure changes by +3.55 and −3.28 GPa, which is a bulk modulus of 171 GPa. Each 1% of volume changes a by 0.35% and c by 0.30%.", "The integral of the spin density's size, which is 0.30 μB per atom, changes by −4.85% when squeezed and by +4.34% when stretched, so d ln m/d ln V is 2.30.", "The remaining notes are on the crystal's structure and ground state.", "In its magnetic order, a distortion strains the crystal by up to 0.3%, which is averaged out in the structure that is given."]}, "run_times": {"this_property": ["r²SCAN relaxation in a fixed cell, 7 runs (16 atoms, 400 k-points, spin-polarised): from 74 s (3 steps) to 2.0 min (4 steps) on 16 vCPUs (Intel Xeon), summing to 11 min."]}}